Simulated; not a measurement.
{"formula": "Ag2InAlO4", "space_group": "P-3m1", "property": "refractive index and optical absorption", "method": {"name": "r²SCAN by independent particles, moved to HSE06's gap, without excitons, local fields, phonons or spin–orbit coupling", "program": "dft", "known_error": "In our tests on 54 crystals with direct gaps over 1.2 eV, it missed the refractive index measured below the gap by 3% on average, while Abbe numbers were about a quarter too high, and absorption near the edge was often only half the measured."}, "notes": ["The onsets share the error of HSE06's gap. In our tests on 80 compounds of Cu or Ag, HSE06 missed the measured gap by 0.35 eV on average, and was usually too narrow.", "The remaining notes are on the crystal's structure and ground state.", "r²SCAN puts Cu's and Ag's filled d levels too high, so such a compound's gap is typically 0.8 to 1.5 eV too narrow, and can close."], "caution": "Some of these results are doubtful; see the notes after them.", "values": {"refractive_index_at_long_wavelengths": 2.18, "electronic_permittivity": 4.73, "refractive_index_at_589_nm": 2.26, "refractive_index_at_589_nm_by_polarisation": {"across c": 2.29, "along c": 2.2}, "birefringence_at_long_wavelengths": 0.063, "birefringence_at_589_nm": 0.088, "abbe_number": null, "onset_of_direct_absorption_at_1_per_μm_eV": 3.87, "onset_above_band_gap_eV": 1.82, "onset_of_direct_absorption_at_10_per_μm_eV": 4.45, "direct_absorption_at_589_nm_per_μm": 0, "efficiency_of_an_ideal_solar_cell_0.5_μm_thick_by_direct_absorption_percent": 0.6}, "structure": {"cell": {"a": 3.071, "c": 12.557}, "sites": [["Ag", "2d", "1/3", "2/3", 0.2604], ["In", "1a", 0, 0, 0], ["Al", "1b", 0, 0, 0.5], ["O", "2d", "1/3", "2/3", 0.094], ["O", "2d", "1/3", "2/3", 0.4279]], "relaxed_in": "r²SCAN", "starting_structure": "a calculated one from the Open Quantum Materials Database"}, "ground_state": {"method": "r²SCAN", "program": "dft", "energy_above_hull_meV_per_atom": 96, "magnetic_order": "none"}, "notes_on_the_results": {"notes": ["Every transition is moved up by 1.01 eV, which makes the least direct gap 3.00 eV, as in HSE06. The band gap in HSE06 is 2.05 eV, and without phonons nothing is absorbed between the two.", "The transition across r²SCAN's least direct gap, at Γ, is forbidden or nearly so: its Kane energy 2|p|²/m is under 0.01 eV. The first transition at that point whose mean Kane energy is 1 eV or more lies 1.14 eV higher.", "Direct absorption that is under 1 per μm, but can still matter in a thick piece, begins at the least direct gap of 3.00 eV.", "Some polarisation reaches 1 per μm at 3.69 eV, and at 4.44 eV all of them do, a spread of 0.75 eV. By axis, it is first reached at 3.69 eV across c and 4.44 eV along c.", "Up to 10 eV, the mean ε₂, smoothed, has a peak of 9.8 at 5.3 eV.", "The mean index rises by 0.0691 from 656 to 486 nm, for an Abbe number of 18.3, which doesn't count, since with phonons the crystal would absorb some of that light across its indirect gap.", "Sunlight (AM1.5G) offers 13.6 mA/cm² above the band gap of 2.05 eV, of which a film 500 nm thick on a mirror, with no reflection at its front, absorbs 0.4 by direct transitions. With only the radiative loss of a perfect absorber with that gap, a film's efficiency would be 0.6%. With so indirect a gap a real film also absorbs with a phonon's help, as silicon does, and could be far more efficient."]}, "run_times": {"this_property": ["HSE06 single point with band energies (8 atoms, 225 k-points, bands at 5 k-points): 18 s on 16 vCPUs (AMD EPYC).", "r²SCAN single point with independent-particle optics, 2 runs (8 atoms, 225 k-points): 9 s (1 k-point for the optics, 12 empty bands) and 2.2 min (24 empty bands) on 4 vCPUs (AMD EPYC).", "Together these used 14 vCPU-minutes."]}}